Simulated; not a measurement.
{"formula": "Sc3CoCu", "space_group": "Fmmm", "property": "Bader charges", "method": {"name": "r²SCAN, with Bader's analysis of the density", "program": "our DFT code", "known_error": "In our tests on over 100 crystals, our DFT code's and VASP's mean charges of an element differed by 0.01 e in the median, and by about 0.3 e at most, in perchlorates, where our DFT code's match a calculation with all the electrons."}, "notes": ["Sites are numbered by element in the order of the structure's list, and are given only where an element's atoms differ by 0.05 e or more.", "A Bader charge is not an oxidation state: in a salt it's usually smaller, and in an alloy it also counts how the atoms share the space.", "Our own script averages the atoms' charges, and gives any maximum of the density on a bond between two like atoms of a non-metal or metalloid to those atoms.", "Electrons between the atoms, as in an electride, count as an atom's unless the density has a maximum there.", "The remaining notes are on the crystal's structure and ground state.", "r²SCAN puts the magnetic metals Cr, Fe and Co too low in energy beside many of their compounds, so one that has been made can seem unstable, most of all where that element is among its competing phases."], "caution": "The crystal's structure or ground state is in some doubt; see the notes after the results.", "structure": {"cell": {"a": 5.707, "b": 8.612, "c": 14.579}, "sites": [["Sc", "8i", 0, 0, 0.1952], ["Sc", "16m", 0, 0.1865, 0.3965], ["Co", "8f", 0.25, 0.25, 0.25], ["Cu", "8g", 0.2024, 0, 0]], "relaxed_in": "r²SCAN", "starting_structure": "a calculated one from the Alexandria database"}, "values": {"mean_charges_e": {"Sc": 1.34, "Co": -2.31, "Cu": -1.71}, "charges_of_unlike_sites_e": {"Sc1": 1.4, "Sc2": 1.31}, "mean_basin_volumes_Å3": {"Sc": 12.7, "Co": 25.6, "Cu": 25.9}}, "ground_state": {"method": "r²SCAN", "program": "our DFT code", "energy_above_hull_meV_per_atom": 74, "magnetic_order": "antiferromagnetic", "kind_of_order_is_decided_in_this_method": false}, "notes_on_the_results": {"notes": ["The remaining notes are on the crystal's structure and ground state.", "The magnetic order is undecided, since the lowest states are too close to rank with confidence. DFT often gives a metal weak moments that the real one lacks, so this one's may not be real."]}, "run_times": {"this_property": ["Our DFT code, r²SCAN single point with Bader charges (10 atoms, 480 k-points, spin-polarised): 2.2 min on 16 vCPUs (AMD EPYC)."]}}